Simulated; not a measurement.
{"material": "amorphous Ge₀.₆Al₀.₄O₁.₁N₀.₄₇ on Si", "family": "amorphous insulators on silicon, germanium and other cubic channels", "design": {"channel": "Si", "host": "Ge", "guest": "Al", "share": 0.4, "nitrogen": 0.3}, "what": "one cell of amorphous Ge₀.₆Al₀.₄O₁.₁N₀.₄₇", "formula": "Al19Ge29N23O52", "method": "Quenched from the melt with the learned potential PET-MAD, which also gave the vibrations, and relaxed with its cell in r²SCAN (our DFT code). The gap with vibrations is from one snapshot, so its difference from the gap at rest is noisy. A gap is at Γ. It passes over one filled level for every 20 anions, and up to as many empty ones that are spread over fewer than ten atoms. The optical permittivity is from r²SCAN in VASP.", "check_against_measurements": {"summary": "This method failed its check, against internal photoemission from one group on 12 channels and photoemission from seven groups on silicon. Between channels, a change in the insulator's conduction edge over the channel's valence edge was 0.68 eV off (root mean square), where 0.5 was allowed and predicting no change gives 0.70. A change of insulator was 0.69 eV off for electrons, against 0.64, and 0.87 for holes, against 0.92. Without silica, both were about twice as far off as predicting no change. Against internal photoemission, the conduction edges of insulators other than silica lay 0.5 eV too low on silicon, on average, and 0.5 eV too high on germanium. Barriers for holes were 0.7 eV too high on average, and Al₂O₃'s and HfO₂'s on silicon 0.9 to 2.3 eV too high. Nine of the alloy channels weren't compared, SiGe among them. The channel's gap, which the barrier for electrons subtracts, is unchecked, as are the density, the permittivity and the bonds.", "properties": {}}, "caveats": ["By our own rule, a cell is partly crystallised if its cations' strongest Bragg peak is over half a perfect crystal's. Glassy ones have 0.15 to 0.4 of it, and some lie between.", "The hybrid's gaps of these glasses can miss those of real films by about 2 eV either way. Silica's is 9.9 eV against a measured 8.9 (Afanas'ev and Stesmans, 2000)."], "quench_ps": 14.7, "partly_crystallised": false, "density_g_cm3": 3.825, "optical_permittivity_zz": 3.146, "gap_ev": {"r2scan": 2.866, "hse06": 3.879, "dielectric_dependent_pbe0": 5.248, "dielectric_dependent_pbe0_with_vibrations": 4.841}, "cations": {"Al": {"anions_around": 4.158, "median_bond_angstrom": 1.809}, "Ge": {"anions_around": 4.103, "median_bond_angstrom": 1.809}}, "largest_force_left_ev_angstrom": 0.062, "structure_from_learned_potential": {"lattice_angstrom": [[11.79, 0.0, 0.0], [0.0, 11.79, 0.0], [0.0, 0.0, 11.79]], "sites_fractional": [["Al", 0.8381, 0.7742, 0.8107], ["O", 0.2842, 0.6155, 0.6254], ["O", 0.2136, 0.7799, 0.8056], ["N", 0.8509, 0.958, 0.2417], ["Ge", 0.9316, 0.3189, 0.2331], ["Al", 0.6611, 0.5825, 0.022], ["O", 0.7108, 0.8611, 0.6123], ["Ge", 0.3921, 0.0513, 0.6436], ["Ge", 0.3209, 0.4106, 0.4687], ["Ge", 0.5664, 0.847, 0.5829], ["Ge", 0.3185, 0.1472, 0.0428], ["O", 0.9949, 0.3939, 0.4715], ["O", 0.8878, 0.4554, 0.2682], ["O", 0.4568, 0.4316, 0.5171], ["O", 0.3928, 0.6766, 0.8183], ["Al", 0.9624, 0.9848, 0.7026], ["Ge", 0.9014, 0.2093, 0.9747], ["N", 0.8786, 0.4841, 0.6912], ["Al", 0.0494, 0.586, 0.9224], ["Ge", 0.9785, 0.7578, 0.561], ["N", 0.7132, 0.0127, 0.4217], ["Ge", 0.138, 0.1434, 0.8582], ["O", 0.0893, 0.287, 0.2528], ["N", 0.4788, 0.1101, 0.3343], ["N", 0.8624, 0.0603, 0.0057], ["O", 0.5662, 0.5677, 0.6865], ["O", 0.7002, 0.191, 0.2578], ["Ge", 0.2823, 0.5722, 0.2557], ["O", 0.5964, 0.2451, 0.8964], ["N", 0.8816, 0.3154, 0.087], ["O", 0.2397, 0.3797, 0.5855], ["N", 0.269, 0.7758, 0.4431], ["O", 0.0589, 0.3817, 0.6947], ["Ge", 0.7877, 0.6004, 0.6667], ["O", 0.6442, 0.3598, 0.6932], ["O", 0.9625, 0.4653, 0.9168], ["O", 0.2966, 0.2933, 0.372], ["N", 0.3165, 0.9371, 0.7074], ["O", 0.0716, 0.1884, 0.5591], ["Al", 0.3696, 0.2641, 0.813], ["Ge", 0.9946, 0.4824, 0.5875], ["N", 0.6009, 0.2259, 0.4852], ["N", 0.4278, 0.6225, 0.2808], ["Ge", 0.6952, 0.2458, 0.6021], ["Ge", 0.7748, 0.9668, 0.9228], ["Ge", 0.5972, 0.1224, 0.817], ["O", 0.0525, 0.8686, 0.6413], ["Al", 0.8481, 0.4554, 0.0136], ["Al", 0.5763, 0.2467, 0.3254], ["Ge", 0.8024, 0.94, 0.5224], ["O", 0.3336, 0.1418, 0.5454], ["O", 0.5744, 0.6664, 0.9395], ["O", 0.4536, 0.1348, 0.7604], ["N", 0.0582, 0.6271, 0.5441], ["O", 0.9467, 0.6949, 0.8805], ["Al", 0.4718, 0.9931, 0.2226], ["O", 0.5973, 0.5216, 0.1343], ["O", 0.7578, 0.6227, 0.5256], ["Ge", 0.5324, 0.5072, 0.2623], ["Al", 0.3289, 0.1444, 0.3952], ["O", 0.5026, 0.3632, 0.2761], ["N", 0.5448, 0.7555, 0.4585], ["O", 0.1012, 0.8661, 0.2698], ["O", 0.6356, 0.526, 0.3686], ["Al", 0.9502, 0.3654, 0.8015], ["Al", 0.0795, 0.7449, 0.1758], ["O", 0.7208, 0.6786, 0.778], ["Al", 0.5233, 0.9511, 0.0122], ["Ge", 0.2272, 0.9003, 0.3364], ["N", 0.018, 0.2311, 0.8781], ["O", 0.5772, 0.9231, 0.1456], ["N", 0.376, 0.889, 0.2895], ["O", 0.0428, 0.085, 0.1481], ["Ge", 0.6625, 0.6606, 0.4195], ["O", 0.0433, 0.6361, 0.0611], ["Ge", 0.9408, 0.9781, 0.1192], ["O", 0.8876, 0.7245, 0.6745], ["Ge", 0.4111, 0.7573, 0.3644], ["Al", 0.5078, 0.4339, 0.6561], ["N", 0.2419, 0.5252, 0.4014], ["Ge", 0.5738, 0.0756, 0.4586], ["Ge", 0.792, 0.085, 0.3071], ["O", 0.956, 0.6986, 0.2588], ["O", 0.1671, 0.5528, 0.8419], ["Ge", 0.2558, 0.6368, 0.767], ["O", 0.8886, 0.0384, 0.5911], ["Al", 0.8738, 0.8156, 0.3108], ["Al", 0.9524, 0.251, 0.4931], ["O", 0.4198, 0.3879, 0.7602], ["Al", 0.1702, 0.9011, 0.729], ["N", 0.8995, 0.837, 0.4603], ["Al", 0.2378, 0.3229, 0.2323], ["O", 0.271, 0.4505, 0.1743], ["O", 0.686, 0.1282, 0.6981], ["N", 0.6274, 0.9984, 0.9], ["O", 0.4196, 0.8789, 0.9364], ["Ge", 0.1591, 0.2726, 0.6421], ["O", 0.7568, 0.7049, 0.3083], ["O", 0.8356, 0.2672, 0.5786], ["Ge", 0.3801, 0.8359, 0.8062], ["O", 0.7132, 0.4654, 0.9358], ["O", 0.523, 0.8027, 0.7252], ["O", 0.0852, 0.015, 0.7835], ["N", 0.8134, 0.6051, 0.0788], ["Ge", 0.5589, 0.6645, 0.7954], ["N", 0.1999, 0.0589, 0.3566], ["O", 0.4276, 0.0537, 0.0833], ["N", 0.9911, 0.8418, 0.0762], ["Al", 0.8487, 0.5947, 0.2358], ["O", 0.7827, 0.8173, 0.9545], ["O", 0.822, 0.2921, 0.8577], ["Al", 0.6831, 0.3506, 0.8451], ["O", 0.2754, 0.1953, 0.1735], ["O", 0.3621, 0.2561, 0.9584], ["O", 0.2109, 0.686, 0.2053], ["Ge", 0.2079, 0.6426, 0.4955], ["O", 0.8584, 0.9263, 0.7941], ["Ge", 0.0801, 0.128, 0.2858], ["Ge", 0.9067, 0.7249, 0.0275], ["N", 0.5074, 0.9857, 0.5648], ["O", 0.2111, 0.0733, 0.9673], ["N", 0.2324, 0.2079, 0.7575], ["N", 0.9256, 0.186, 0.3404]]}, "structure_after_r2scan": {"lattice_angstrom": [[11.892, 0.184, -0.162], [0.184, 11.577, 0.1], [-0.162, 0.1, 11.904]], "sites_fractional": [["Al", 0.841, 0.7751, 0.8098], ["O", 0.2844, 0.612, 0.6304], ["O", 0.2191, 0.7801, 0.8052], ["N", 0.8482, 0.9594, 0.2409], ["Ge", 0.9286, 0.3172, 0.2326], ["Al", 0.6646, 0.585, 0.0238], ["O", 0.7102, 0.8582, 0.6122], ["Ge", 0.3913, 0.0531, 0.6419], ["Ge", 0.3178, 0.4057, 0.4675], ["Ge", 0.5663, 0.8442, 0.5832], ["Ge", 0.3199, 0.1496, 0.0408], ["O", 0.9931, 0.3923, 0.4747], ["O", 0.8814, 0.4529, 0.2718], ["O", 0.4514, 0.4288, 0.5194], ["O", 0.3989, 0.6736, 0.8174], ["Al", 0.9618, 0.9874, 0.7036], ["Ge", 0.9078, 0.2101, 0.974], ["N", 0.8838, 0.4817, 0.6913], ["Al", 0.0558, 0.5849, 0.9279], ["Ge", 0.9801, 0.7575, 0.5645], ["N", 0.7101, 0.0093, 0.4189], ["Ge", 0.1419, 0.1419, 0.8572], ["O", 0.0857, 0.286, 0.2542], ["N", 0.4775, 0.1082, 0.3316], ["N", 0.8618, 0.0628, 0.0036], ["O", 0.5675, 0.5682, 0.6871], ["O", 0.6963, 0.1954, 0.2576], ["Ge", 0.2799, 0.5737, 0.258], ["O", 0.6002, 0.2483, 0.893], ["N", 0.8856, 0.3155, 0.0857], ["O", 0.2307, 0.3755, 0.5767], ["N", 0.2705, 0.7752, 0.445], ["O", 0.0639, 0.3786, 0.6976], ["Ge", 0.7921, 0.6015, 0.6671], ["O", 0.6421, 0.3592, 0.6925], ["O", 0.966, 0.467, 0.9178], ["O", 0.2974, 0.2932, 0.3663], ["N", 0.3164, 0.9385, 0.7043], ["O", 0.0648, 0.1814, 0.5651], ["Al", 0.3675, 0.2668, 0.81], ["Ge", 0.9977, 0.4802, 0.5895], ["N", 0.5964, 0.2252, 0.483], ["N", 0.4244, 0.6207, 0.2837], ["Ge", 0.6913, 0.2451, 0.5997], ["Ge", 0.7768, 0.9693, 0.9201], ["Ge", 0.5971, 0.1241, 0.8148], ["O", 0.0521, 0.869, 0.6428], ["Al", 0.8529, 0.4573, 0.0109], ["Al", 0.5718, 0.2468, 0.3231], ["Ge", 0.7993, 0.9373, 0.5236], ["O", 0.3316, 0.1461, 0.5411], ["O", 0.5813, 0.6742, 0.9373], ["O", 0.4546, 0.1384, 0.7557], ["N", 0.0616, 0.6253, 0.5488], ["O", 0.9523, 0.6969, 0.8823], ["Al", 0.47, 0.9876, 0.2216], ["O", 0.6019, 0.5326, 0.1384], ["O", 0.7606, 0.6217, 0.5263], ["Ge", 0.5338, 0.5104, 0.2609], ["Al", 0.3289, 0.141, 0.3918], ["O", 0.499, 0.3666, 0.2692], ["N", 0.5462, 0.7536, 0.4589], ["O", 0.0955, 0.8686, 0.2757], ["O", 0.6348, 0.5224, 0.371], ["Al", 0.9553, 0.3679, 0.8024], ["Al", 0.0759, 0.7467, 0.1802], ["O", 0.7252, 0.6783, 0.7767], ["Al", 0.5263, 0.9481, 0.0133], ["Ge", 0.225, 0.8989, 0.3369], ["N", 0.0239, 0.2327, 0.8822], ["O", 0.574, 0.9118, 0.1487], ["N", 0.3722, 0.8892, 0.2909], ["O", 0.0367, 0.0875, 0.1509], ["Ge", 0.6645, 0.6582, 0.4185], ["O", 0.0457, 0.6328, 0.0659], ["Ge", 0.9375, 0.9797, 0.1214], ["O", 0.89, 0.7251, 0.6758], ["Ge", 0.4106, 0.7548, 0.3674], ["Al", 0.504, 0.4362, 0.6572], ["N", 0.2404, 0.5274, 0.4016], ["Ge", 0.5717, 0.0736, 0.4573], ["Ge", 0.7889, 0.0858, 0.3085], ["O", 0.954, 0.6979, 0.2595], ["O", 0.1739, 0.5528, 0.8502], ["Ge", 0.2612, 0.6322, 0.7716], ["O", 0.8826, 0.0377, 0.5911], ["Al", 0.8701, 0.8146, 0.3131], ["Al", 0.9468, 0.2493, 0.4936], ["O", 0.414, 0.3932, 0.7572], ["Al", 0.172, 0.9027, 0.726], ["N", 0.8977, 0.8355, 0.4614], ["Al", 0.2308, 0.3229, 0.2297], ["O", 0.2595, 0.4547, 0.1749], ["O", 0.6861, 0.1266, 0.6992], ["N", 0.628, 0.9984, 0.902], ["O", 0.4228, 0.883, 0.9325], ["Ge", 0.1583, 0.2666, 0.6389], ["O", 0.7561, 0.7036, 0.3092], ["O", 0.8279, 0.2687, 0.5704], ["Ge", 0.381, 0.8349, 0.8057], ["O", 0.7145, 0.4668, 0.9364], ["O", 0.5248, 0.8039, 0.7243], ["O", 0.0858, 0.0156, 0.783], ["N", 0.8169, 0.6058, 0.077], ["Ge", 0.5653, 0.665, 0.7948], ["N", 0.1987, 0.059, 0.3569], ["O", 0.4313, 0.0543, 0.0827], ["N", 0.9901, 0.8432, 0.077], ["Al", 0.8478, 0.5954, 0.234], ["O", 0.7859, 0.8172, 0.9511], ["O", 0.8275, 0.2941, 0.8561], ["Al", 0.6876, 0.3517, 0.8437], ["O", 0.2731, 0.1977, 0.1672], ["O", 0.3622, 0.2577, 0.954], ["O", 0.2116, 0.6951, 0.2074], ["Ge", 0.2088, 0.6417, 0.4993], ["O", 0.86, 0.93, 0.7944], ["Ge", 0.075, 0.1263, 0.2885], ["Ge", 0.91, 0.7247, 0.027], ["N", 0.506, 0.9863, 0.5643], ["O", 0.2165, 0.0706, 0.9679], ["N", 0.2346, 0.2026, 0.7559], ["N", 0.9239, 0.1849, 0.3408]]}, "run_times": ["r²SCAN and HSE06 on the channel's crystal in our DFT code (8 atoms): 26 s on 16 vCPUs (Intel Xeon).", "melt, quench and vibrations of the glass with PET-MAD, 6 runs (123 atoms): 1,290 to 2,899 s each on 4 vCPUs (AMD EPYC, Intel Xeon).", "r²SCAN relaxation of the glass in our DFT code, 6 runs (123 atoms): 88 to 394 s each on 16 vCPUs (AMD EPYC, Intel Xeon).", "levels of the glass in our DFT code, once with HSE06 and twice with dielectric-dependent PBE0, 6 runs (123 atoms): 463 to 954 s each on 16 vCPUs (AMD EPYC, Intel Xeon).", "melt and quench of the insulator on the channel with PET-MAD, 10 runs (243 atoms): 631 to 1,514 s each on 16 vCPUs (AMD EPYC, Intel Xeon).", "r²SCAN relaxation of the stack in our DFT code, 10 runs (243 atoms): 106 to 282 s each on 16 vCPUs (AMD EPYC)."]}